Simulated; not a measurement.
{"property": "formation energy and charge levels of a defect in a 2D semiconductor or insulator", "host": "monolayer PtSe₂ (1T)", "formula": "PtSe2", "defect": "C on a site of Se beside a vacancy on a site of Se across the layer", "symbol": "C_Se–v_Se(across)", "series": ["Atoms on a site of Se, beside a vacancy on a site of Se across the layer, in monolayer PtSe₂, with what is put in changing", "Monolayers with C on the site of an anion beside a vacancy on the site of an anion across the layer, with the host changing"], "method": "Plane-wave PAW DFT in our DFT code, on a free-standing monolayer that repeats only in its plane, with no symmetry and no vibrations. r²SCAN+rVV10 made 100 rough relaxations in a cell of 36 sites at one k-point, from different sites, remade bonds, random moves and net spins, and from the lowest neutral shapes among 120 relaxations in a learned potential. The search had no starts from the learned potential PET-MAD. In 3,051 other cases its starts gave a neutral form over 0.1 eV (4% of a typical gap) below the other first starts' in 1.0%, and such a form of another defect in 2.4%. That test covered only neutral states. r²SCAN+rVV10 relaxed the lowest few at each charge in the main cell of 75 sites at Γ, and HSE06, which has no dispersion here, relaxed the lowest few of those, and each charge's shape at the next. r²SCAN+rVV10 also tried HSE06's lowest. rev-vdW-DF2 relaxed only r²SCAN+rVV10's lowest, or failing that HSE06's. Each of these three functionals has its own lattice, which is held. Forces were brought under 0.025 eV/Å. The charges from −2 to +2 were tried. The screened hybrid is a single point on HSE06's structure. It is r²SCAN with a share of exact exchange that follows the sheet's calculated screening, from 6% at short range to 100% at long range. Spin–orbit coupling is only in the values that name it, which are single points with any moment along the normal. Each listed charge's lowest state in the main cell was tested by our DFT code's search for lower electronic states. A charged cell is corrected to a lone defect by our own form of the dielectric-slab correction (after Komsa and others, Phys. Rev. X 4, 031044), with r²SCAN+rVV10's static polarisabilities and the far atoms' potentials.", "lab_check_and_known_error": "This kind missed its lab check for levels, sites and ionisation energies, and passed it for the type of doping. The levels were measured by tunnelling in Mo and W dichalcogenides on substrates, while these sheets are free, and are themselves uncertain by 0.1 to 0.35 eV. With spin–orbit shifts added, HSE06's one-electron levels missed 21 measured depths by 0.30 eV on average (14% of the gap, against a mark of 10%), mostly by being shallower, and ordered 87% of clearly different pairs rightly. Its charge transition levels missed 12 by 0.29 eV (15%), the screened hybrid's by 0.27 (14%), and both ordered only 55% rightly. HSE06 had the measured type of doping in 24 of 26 cases, and the site, shape or spin in 10 of 14, some of them measured on thicker crystals, and two hosts' ionisation energies missed by 3% on average. Before doubtful measurements were set aside those were 25 of 29, 10 of 15 and, for three hosts, 6%. No formation energy was checked against a measurement. In r²SCAN+rVV10, and mostly in Mo and W dichalcogenides, a cell about twice as large moved formation energies and levels by 0.02 eV on average (under 1% of the mean energy or gap), though a shallow carrier's can move by 0.2. In that functional VASP repeated 49 formation energies to 0.02 eV on average (0.7% of their mean size), and 99 levels to under 0.01 eV (0.3% of the gap). In 59 cases from across this kind, a search with three times the starts found an HSE06 state that was over 0.1 eV lower (4% of a typical gap) at 10 of 195 charges, by up to 0.85 eV, though at none in a Mo or W dichalcogenide.", "definitions": "A defect counts as named while its guests stay near their sites and no other atom leaves its own by most of a bond. Other defects of the same atoms, such as swaps, weren't searched in full. Charge transition levels are thermodynamic, between the lowest shapes and spins found at each charge, and include the weakly screened energy of charging a sheet in vacuum. Of the band gaps, only the screened hybrid's and G₀W₀'s have that energy too, so a level just beyond another method's edge (a negative depth) can be inside a free sheet's gap. The screened hybrid's depths can be a few tenths of an eV too large, as its gap is mostly wider than G₀W₀'s and lacks spin–orbit coupling. A substrate or a dielectric would narrow the gap, and make donors and acceptors shallower. A carrier spreads over the cell if its mean weight on the outer half of the atoms is over 60% of that on all. A charge that is only such a carrier isn't counted, and a method that doesn't hold a charge has no value for its levels. A defect that is positive at mid-gap acts as a donor, and one that is negative as an acceptor, while a neutral one may still be a deep trap. There two charges are given where a level lies within 0.1 eV, and a neutral defect's spread carrier counts as given up. The screening length is 2π times the in-plane polarisability. One-electron levels are Kohn–Sham eigenvalues above that method's valence band, aligned by the far atoms with no charge correction. They're among the ten bands on either side of the last filled one, less those that spread over the cell. Without spin or spin–orbit coupling each holds two electrons. HSE06's solid reservoirs have r²SCAN+rVV10's cells, which are scaled to its own minimum unless they hold layers, chains or molecules. In a limit that is rich in one of the host's elements, the monolayer sets the other's, and no further compound is considered. A method in which the monolayer is unstable against its elements has no such limits. Heights count from the bent sheet, and nearest atoms are in Å from the defect's middle, with z along the normal. Moments are Hirshfeld's. A small v is a vacancy.", "notes": ["HSE06 suits metals poorly, so its formation energies that rest on metallic Pt are less sure, though the levels don't rest on that. In HSE06, r²SCAN+rVV10 and rev-vdW-DF2 that metal has a cohesion of about 4.9, 6.1 and 5.9 eV an atom.", "In HSE06 the level to the charge +2 lies well inside the valence band, and isn't listed.", "In HSE06 the level to the charge -2 lies well inside the conduction band, and isn't listed.", "In HSE06 the charge +1 is stable over less than 0.15 eV, which is within the method's error."], "host_values": {"lattice_constants_Å": {"HSE06": [3.692], "r²SCAN+rVV10": [3.684], "rev-vdW-DF2": [3.719]}, "bonds_in_HSE06_Å": {"Pt–Se": [2.5]}, "band_gap_eV": {"HSE06": 1.98, "screened hybrid": 2.47, "r²SCAN+rVV10": 1.57, "rev-vdW-DF2": 1.3, "r²SCAN+rVV10 with spin–orbit coupling": 1.4, "G₀W₀ from r²SCAN, on HSE06's structure": 2.35}, "valence_band_from_the_vacuum_eV": {"HSE06": -6.13, "screened hybrid": -6.44, "r²SCAN+rVV10": -5.95, "rev-vdW-DF2": -5.86, "r²SCAN+rVV10 with spin–orbit coupling": -5.75}, "static_screening_length_in_r²SCAN+rVV10_Å": 45.9, "formation_energy_eV_per_formula_unit": {"HSE06": -1.55, "r²SCAN+rVV10": -1.06, "rev-vdW-DF2": -0.88}}, "formation_energy_when_neutral_eV": {"caution": "Some of these results are doubtful; see the notes after them.", "from graphite and solid Se (P3_121)": {"HSE06": 5.66, "r²SCAN+rVV10": 5.38, "rev-vdW-DF2": 4.9}, "on the two limits": "They are lower bounds, since a guest's own compounds with the host's elements may form first, which can raise them by several eV.", "Pt-rich, with C from graphite": {"HSE06": 4.11, "r²SCAN+rVV10": 4.31, "rev-vdW-DF2": 4.02}, "Se-rich, with C from graphite": {"HSE06": 5.66, "r²SCAN+rVV10": 5.38, "rev-vdW-DF2": 4.9}, "notes_on_the_results": {"caution": ["The defect overlaps its images, so this value depends on the cell's size. In r²SCAN+rVV10 it moves by +0.27 eV from Γ to the zone's boundary."]}}, "energy_to_part_it_into_its_two_neutral_defects_eV": {"HSE06": 0.54, "r²SCAN+rVV10": 0.54, "rev-vdW-DF2": 0.52}, "charge_with_the_Fermi_level_at_mid_gap": {"HSE06": "0", "screened hybrid": "0", "r²SCAN+rVV10": "0", "rev-vdW-DF2": "0"}, "charges_stable_within_the_gap": {"HSE06": [1, 0, -1], "screened hybrid": [1, 0, -1]}, "charge_transition_levels": [{"transition": "(+1/0)", "from_the_vacuum_eV": {"HSE06": -6.05, "screened hybrid": -6.08, "r²SCAN+rVV10": -6.05, "rev-vdW-DF2": -6.01, "r²SCAN+rVV10 with spin–orbit coupling": -6.0}, "above_the_valence_band_eV": {"HSE06": 0.08, "screened hybrid": 0.36, "r²SCAN+rVV10": -0.1, "rev-vdW-DF2": -0.14, "r²SCAN+rVV10 with spin–orbit coupling": -0.24}, "below_the_conduction_band_eV": {"HSE06": 1.9, "screened hybrid": 2.11, "r²SCAN+rVV10": 1.67, "rev-vdW-DF2": 1.45, "r²SCAN+rVV10 with spin–orbit coupling": 1.64}}, {"transition": "(0/-1)", "from_the_vacuum_eV": {"HSE06": -4.63, "screened hybrid": -4.65, "r²SCAN+rVV10": -4.58, "rev-vdW-DF2": -4.59, "r²SCAN+rVV10 with spin–orbit coupling": -4.58}, "above_the_valence_band_eV": {"HSE06": 1.5, "screened hybrid": 1.79, "r²SCAN+rVV10": 1.37, "rev-vdW-DF2": 1.28, "r²SCAN+rVV10 with spin–orbit coupling": 1.17}, "below_the_conduction_band_eV": {"HSE06": 0.47, "screened hybrid": 0.68, "r²SCAN+rVV10": 0.21, "rev-vdW-DF2": 0.03, "r²SCAN+rVV10 with spin–orbit coupling": 0.22}}], "agreement_of_the_methods": "HSE06, r²SCAN+rVV10 and rev-vdW-DF2 agree on the sign of the formation energy from the elements, and span 0.76 eV, or 13% of the largest. HSE06, screened hybrid, r²SCAN+rVV10 and rev-vdW-DF2 agree on its charge at mid-gap. From the vacuum, the 4 functionals' (+1/0) levels span 0.07 eV, or 4% of HSE06's gap. From the vacuum, the 4 functionals' (0/-1) levels span 0.07 eV, or 4% of HSE06's gap.", "states": [{"charge": 1, "method": "HSE06", "net_spin_μB": 1, "structure": "One C lies 0.91 Å inwards from a site of Se, with 3 Pt at 1.98 (×2) and 2.05 Å. A site of Se is empty, and around it Pt–Pt is 3.29 and 3.63 (×2) Å, against 3.69 Å in the perfect sheet. The two sites are 3.36 Å apart.", "largest_moments_μB": ["Se 0.15", "Se 0.14", "Se 0.07", "Se 0.07", "Pt 0.06", "Pt 0.06"], "Bader_charges_e": ["C -0.29"], "one_electron_levels_in_the_gap_eV": {"HSE06": ["0.14: up, filled, 72% on Se, 23% on Pt", "1.35: up, empty, 56% on Se, 43% on Pt", "1.50: up, empty, 53% on Se, 44% on Pt", "0.10: down, filled, 80% on Se, 14% on Pt, 6% on C", "0.55: down, empty, 65% on Se, 30% on Pt, 5% on C", "1.56: down, empty, 58% on Se, 41% on Pt", "1.75: down, empty, 56% on Se, 42% on Pt"], "r²SCAN+rVV10 with spin–orbit coupling": ["0.11: empty", "0.82: empty", "0.91: empty", "1.03: empty", "1.12: empty"]}, "charge_correction_eV": 0.71, "nearest_atoms": ["C -0.93 0.54 0.29", "Pt -0.88 -1.39 -0.13", "Pt 0.76 1.46 -0.13", "Pt -2.66 1.54 -0.15", "Pt 2.74 -1.58 0.03", "Se -2.76 -0.54 -1.52", "Se -0.91 2.66 -1.52", "Se 2.63 0.55 1.26", "Se 0.84 -2.55 1.26", "Se 0.89 3.62 1.17", "Se -2.69 -2.58 1.17", "Se -2.70 3.64 1.21", "Se -4.50 0.52 1.21", "Se 4.56 -0.54 -1.28", "Se 2.75 -3.68 -1.28", "Se 2.76 2.61 -1.33", "Se -0.88 -3.70 -1.34"]}, {"charge": 0, "method": "HSE06", "net_spin_μB": 0, "structure": "One C lies 0.90 Å inwards from a site of Se, with 3 Pt at 1.96 (×2) and 2.05 Å. Around a taken site of Se, Pt–Pt has closed from 3.69 to 3.24 Å. A site of Se is empty, and around it Pt–Pt is 3.24 and 3.59 (×2) Å, against 3.69 Å in the perfect sheet. The two sites are 3.37 Å apart.", "Bader_charges_e": ["C -0.28"], "one_electron_levels_in_the_gap_eV": {"HSE06": ["0.12: filled, 78% on Se, 16% on Pt, 6% on C", "0.27: filled, 67% on Se, 28% on Pt", "1.53: empty, 57% on Se, 43% on Pt", "1.75: empty, 54% on Se, 43% on Pt"], "r²SCAN+rVV10 with spin–orbit coupling": ["0.08 (×2): filled", "0.94 (×2): empty", "1.18 (×2): empty"]}, "nearest_atoms": ["C -0.93 0.54 0.33", "Pt -0.86 -1.38 -0.07", "Pt 0.76 1.43 -0.07", "Pt -2.65 1.53 -0.16", "Pt 2.72 -1.57 0.05", "Se -0.88 2.65 -1.49", "Se -2.73 -0.57 -1.49", "Se 0.86 -2.55 1.30", "Se 2.64 0.53 1.30", "Se -2.70 3.63 1.21", "Se -4.50 0.52 1.21", "Se 0.89 3.63 1.21", "Se -2.70 -2.59 1.21", "Se 2.73 -3.68 -1.29", "Se 4.55 -0.53 -1.29", "Se -0.86 -3.70 -1.33", "Se 2.77 2.60 -1.33"]}, {"charge": -1, "method": "HSE06", "net_spin_μB": 1, "structure": "One C lies 0.91 Å inwards and 0.05 Å sideways from a site of Se, with 3 Pt at 1.94 (×2) and 2.05 Å. Around a taken site of Se, Pt–Pt has closed from 3.69 to 3.23 Å. A site of Se is empty, and around it Pt–Pt is 3.23 and 3.66 (×2) Å, against 3.69 Å in the perfect sheet. The two sites are 3.37 Å apart.", "largest_moments_μB": ["Se 0.37", "Pt 0.35"], "Bader_charges_e": ["C -0.28"], "one_electron_levels_in_the_gap_eV": {"HSE06": ["0.19 (×2): up, filled, 75% on Se, 21% on Pt", "0.84: up, filled, 61% on Se, 38% on Pt", "1.76: up, empty, 53% on Se, 43% on Pt", "0.20: down, filled, 79% on Se, 17% on Pt, 5% on C", "0.44: down, filled, 64% on Se, 31% on Pt, 5% on C", "1.85 (×2): down, empty, 55% on Se, 43% on Pt"], "r²SCAN+rVV10 with spin–orbit coupling": ["0.06 (×2): filled", "0.11: filled", "0.23: filled", "0.72: filled", "1.22 (×2): empty", "1.32: empty"]}, "charge_correction_eV": 0.74, "nearest_atoms": ["C -0.95 0.55 0.30", "Pt -0.89 -1.35 -0.08", "Pt 0.73 1.45 -0.08", "Pt -2.67 1.54 -0.18", "Pt 2.76 -1.59 0.03", "Se -0.89 2.67 -1.50", "Se -2.76 -0.56 -1.50", "Se 0.87 -2.52 1.25", "Se 2.62 0.51 1.25", "Se -2.69 3.64 1.20", "Se -4.50 0.52 1.20", "Se 2.77 2.58 -1.34", "Se -0.85 -3.69 -1.34", "Se 0.90 3.67 1.21", "Se -2.73 -2.62 1.21", "Se 2.79 -3.70 -1.25", "Se 4.60 -0.57 -1.25"]}], "lowest_neutral_shapes_of_the_search": [{"method": "r²SCAN+rVV10, roughly, in the small cell", "above_the_lowest_eV": 0.0, "net_spin_μB": 0, "structure": "One C lies 0.86 Å inwards from a site of Se, with 3 Pt at 1.96 (×2) and 2.06 Å. Around a taken site of Se, Pt–Pt has closed from 3.68 to 3.23 Å. A site of Se is empty, and around it Pt–Pt is 3.23 and 3.61 (×2) Å, against 3.68 Å in the perfect sheet. The two sites are 3.41 Å apart."}, {"method": "r²SCAN+rVV10, roughly, in the small cell", "above_the_lowest_eV": 1.12, "net_spin_μB": 0, "structure": "One C lies 0.95 Å inwards and 0.80 Å sideways from a site of Se, with 2 Pt at 1.80 and 1.83 Å. From it, that site's other neighbours are 1 Pt at 3.01 Å. A site of Se is empty, and around it Pt–Pt is 3.53, 3.60 and 3.75 Å, against 3.68 Å in the perfect sheet. The two sites are 3.40 Å apart."}, {"method": "r²SCAN+rVV10, roughly, in the small cell", "above_the_lowest_eV": 2.14, "net_spin_μB": 0, "structure": "One C lies 0.66 Å inwards and 1.29 Å sideways from a site of Se, with 2 Pt at 1.92 Å and 1 Se at 1.98 Å. From it, that site's other neighbours are 1 Pt at 3.52 Å. A site of Se is empty, and around it Pt–Pt is 3.38, 3.61 and 3.80 Å, against 3.68 Å in the perfect sheet. The two sites are 3.41 Å apart. Of the host's atoms, these have drawn apart: Pt–Se from 2.51 to 3.38 Å."}], "run_times": ["r²SCAN+rVV10 single point in our DFT code (36 atoms): 16 s on 4 vCPUs (AMD EPYC).", "r²SCAN+rVV10 rough relaxations of the search, up to eight in turn, in our DFT code, 23 runs (35 atoms): 55 to 1,262 s each on 4 vCPUs (AMD EPYC 9755).", "relaxations with a learned potential, and not DFT (35 atoms): 6 s on one shared H100.", "r²SCAN+rVV10 single point in our DFT code, 7 runs (74 to 75 atoms): 33 to 158 s each on 16 vCPUs (AMD EPYC, AMD EPYC 9755, Intel Xeon 6975P-C).", "r²SCAN+rVV10 relaxation in our DFT code, 13 runs (74 atoms): 107 to 369 s each on 16 vCPUs (AMD EPYC 9755, Intel Xeon 6975P-C).", "HSE06 single point in our DFT code (75 atoms): 15 s on one H200.", "HSE06 relaxation in our DFT code, 9 runs (74 atoms): 15 to 33 s each on one H100.", "HSE06 search for a lower electronic state in our DFT code, 6 runs (74 atoms): 25 to 72 s each on one H100.", "r²SCAN+rVV10 search for a lower electronic state in our DFT code, 7 runs (74 atoms): 313 to 686 s each on 16 vCPUs (AMD EPYC 9755, Intel Xeon 6975P-C, Intel Xeon Platinum 8488C).", "screened hybrid single point in our DFT code (75 atoms): 23 s on one H200.", "screened hybrid single point with a search for a lower electronic state in our DFT code, 5 runs (74 atoms): 44 to 90 s each on one H100.", "rev-vdW-DF2 single point in our DFT code (75 atoms): 21 s on 16 vCPUs (AMD EPYC).", "rev-vdW-DF2 relaxation with a search for a lower electronic state in our DFT code, 5 runs (74 atoms): 64 to 206 s each on 16 vCPUs (AMD EPYC 9755, Intel Xeon 6975P-C).", "r²SCAN+rVV10 spin–orbit single point in our DFT code (75 atoms): 12 s on one H100.", "r²SCAN+rVV10 spin–orbit single point with a search for a lower electronic state in our DFT code, 5 runs (74 atoms): 19 to 35 s each on one H100."]}